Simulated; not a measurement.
{"formula": "Te2O3F2", "space_group": "P-1", "property": "dielectric response", "method": {"name": "r²SCAN perturbation theory for the field, and r²SCAN+rVV10 finite displacements for the vibrations, at 0 K", "program": "dft", "known_error": "In our tests against measurements, in r²SCAN, electronic permittivities of main-group and closed-shell compounds were typically 4% too high (65 crystals), and static ones under 20 were 4% off (85, mostly measured at room temperature)."}, "notes": ["The indices and the reflectance, at normal incidence, hold well below the gap and above the vibrations, and the polarisability is by Clausius and Mossotti's relation. A single permittivity is a mean over directions, and the single index and the reflectance follow from the mean electronic permittivity. The principal indices are listed lowest first, and the birefringence is their spread.", "Tensors have x along a and y in the plane of a and b, and a Born tensor is that of the atom at its site's listed position, with a row for each direction of the field. An element's sites are numbered in the structure's order.", "The listed frequencies are harmonic, at Γ and transverse, with each degenerate set given once. Stability away from Γ wasn't calculated.", "The values leave out spin–orbit coupling.", "The remaining notes are on the crystal's structure and ground state.", "The gap in r²SCAN+rVV10 is typically 20 to 30% too narrow, by our tests."], "structure": {"cell": {"a": 5.072, "b": 6.225, "c": 6.821, "alpha": 98.32, "beta": 110.6, "gamma": 92.58}, "sites": [["Te", "2i", 0.1189, 0.4026, 0.2151], ["Te", "2i", 0.3639, 0.028, 0.7552], ["O", "2i", 0.0103, 0.8726, 0.7044], ["O", "2i", 0.14, 0.6838, 0.0665], ["O", "2i", 0.3874, 0.1504, 0.07], ["F", "2i", 0.1763, 0.4606, 0.708], ["F", "2i", 0.3897, 0.802, 0.5223]], "relaxed_in": "r²SCAN+rVV10", "starting_structure": "a calculated one from the Materials Project"}, "values": {"static_permittivity": 14.9, "electronic_permittivity": 4.02, "ionic_permittivity": 10.9, "refractive_index": 2.0, "principal_refractive_indices": [1.923, 2.002, 2.085], "birefringence": 0.161, "reflectance_below_the_gap": 0.112, "electronic_polarisability_Å3_per_formula_unit": 11.9, "static_permittivity_tensor": [[11.5, 0.5, -3.7], [0.5, 20.9, 1.4], [-3.7, 1.4, 12.3]], "electronic_permittivity_tensor": [[3.98, 0.2, -0.19], [0.2, 4.2, -0.01], [-0.19, -0.01, 3.87]], "born_charges_e": [{"site": "Te1", "mean": 4.58, "tensor": [[4.35, 0.23, -1.09], [-0.72, 5.79, -1.1], [-0.84, -0.37, 3.6]]}, {"site": "Te2", "mean": 4.36, "tensor": [[4.33, 0, 0.07], [0.69, 3.64, 0.82], [-0.31, 0.48, 5.1]]}, {"site": "O1", "mean": -2.19, "tensor": [[-2.51, -1.77, 0.03], [-1.53, -2.83, 0.39], [-0.01, 0.39, -1.22]]}, {"site": "O2", "mean": -1.88, "tensor": [[-1.22, -0.72, -0.06], [-0.29, -2.44, 0.9], [-0.44, 0.44, -1.97]]}, {"site": "O3", "mean": -2.07, "tensor": [[-2.03, 1.31, 0.24], [0.86, -1.67, -0.6], [0.34, 0.19, -2.51]]}, {"site": "F1", "mean": -1.28, "tensor": [[-1.8, 0.51, 0.24], [0.82, -1.19, -0.03], [0.7, -0.24, -0.84]]}, {"site": "F2", "mean": -1.52, "tensor": [[-1.11, 0.45, 0.58], [0.17, -1.3, -0.37], [0.55, -0.88, -2.16]]}], "infrared_active_frequencies_cm-1": [85, 96, 140, 145, 176, 197, 210, 282, 299, 318, 337, 365, 434, 446, 508, 596, 688, 733], "permittivity_that_each_adds": [0.7, 2.87, 0.05, 0.7, 1.22, 0.45, 0.07, 0.59, 1.49, 0.42, 0.18, 1.13, 0.13, 0.23, 0.08, 0.21, 0.18, 0.15], "other_optical_frequencies_cm-1": [78, 92, 127, 140, 162, 180, 193, 198, 235, 248, 256, 281, 334, 396, 432, 467, 502, 521, 640, 686, 715], "highest_polar_longitudinal_frequency_cm-1": 797}, "ground_state": {"method": "r²SCAN+rVV10", "program": "dft", "energy_above_hull_meV_per_atom": 0, "magnetic_order": "none"}, "notes_on_the_results": {"notes": ["Light that passes straight through the layers has indices of 1.963 and 2.078, which differ by 0.115.", "Of the 10.9 that the ions add to the mean permittivity, 2.87 comes from the vibration at 96 cm⁻¹ (kinetic energy 61% Te, 20% F and 19% O), 1.49 from that at 299 cm⁻¹ (74% O and 19% Te) and 1.22 from that at 176 cm⁻¹ (48% F, 33% O and 19% Te). The lowest vibration that adds 0.1 or more is at 85 cm⁻¹ (77% Te and 15% F), and adds 0.70. The polar vibrations' mean frequency, weighted by what each adds and taken over inverse squares, is 142 cm⁻¹.", "The lowest optical vibration's kinetic energy is 90% Te, and the highest one's 91% O.", "The structure's symmetry forbids piezoelectricity."]}, "run_times": {"this_property": ["r²SCAN+rVV10 finite-difference Γ-point phonons with their ground state (14 atoms, 48 k-points): 11 min on 16 vCPUs (Intel Xeon).", "r²SCAN DFPT permittivity and Born charges with their ground state (14 atoms, 48 k-points, 288-point k-mesh for the field's response in a reduced basis): 2.6 min on 16 vCPUs (AMD EPYC).", "Together these used 3.5 vCPU-hours."]}}